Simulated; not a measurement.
{"formula": "RbLa2Ti2NbO10", "space_group": "P4mm", "property": "refractive index and optical absorption", "method": {"name": "r²SCAN by independent particles, moved to HSE06's gap, without excitons, local fields, phonons or spin–orbit coupling", "program": "dft", "known_error": "In our tests on 54 crystals with direct gaps over 1.2 eV, it missed the refractive index measured below the gap by 3% on average, while Abbe numbers were about a quarter too high, and absorption near the edge was often only half the measured."}, "notes": ["r²SCAN misplaces the f levels of La, so the transitions from or to them are unreliable.", "The onsets share the error of HSE06's gap. In our tests on 25 oxides of early transition metals to which it gave 2 to 4 eV, HSE06 missed the measured gap, mostly an edge of absorption, by 0.4 eV on average, and was usually too wide.", "The remaining notes are on the crystal's structure and ground state.", "The gap in r²SCAN is typically 20 to 30% too narrow, by our tests."], "structure": {"cell": {"a": 3.85, "c": 15.32}, "sites": [["Rb", "1a", 0, 0, 0], ["La", "1a", 0, 0, 0.3294], ["La", "1a", 0, 0, 0.6155], ["Ti", "1b", 0.5, 0.5, 0.1942], ["Ti", "1b", 0.5, 0.5, 0.4827], ["Nb", "1b", 0.5, 0.5, 0.77], ["O", "1b", 0.5, 0.5, 0.0845], ["O", "1b", 0.5, 0.5, 0.3615], ["O", "1b", 0.5, 0.5, 0.6146], ["O", "1b", 0.5, 0.5, 0.8845], ["O", "2c", 0.5, 0, 0.2306], ["O", "2c", 0.5, 0, 0.4924], ["O", "2c", 0.5, 0, 0.7374]], "relaxed_in": "r²SCAN", "starting_structure": "a calculated one from the Materials Project"}, "values": {"refractive_index_at_long_wavelengths": 2.07, "electronic_permittivity": 4.29, "refractive_index_at_589_nm": 2.12, "refractive_index_at_589_nm_by_polarisation": {"across c": 2.11, "along c": 2.16}, "birefringence_at_long_wavelengths": 0.057, "birefringence_at_589_nm": 0.054, "abbe_number": 28, "onset_of_direct_absorption_at_1_per_μm_eV": 4.29, "onset_above_band_gap_eV": 0.96, "onset_of_direct_absorption_at_10_per_μm_eV": 4.87, "direct_absorption_at_589_nm_per_μm": 0, "efficiency_of_an_ideal_solar_cell_0.5_μm_thick_by_direct_absorption_percent": 0.2}, "ground_state": {"method": "r²SCAN", "program": "dft", "energy_above_hull_meV_per_atom": 18, "magnetic_order": "none"}, "notes_on_the_results": {"notes": ["Every transition is moved up by 1.02 eV, which makes the least direct gap 3.42 eV, as in HSE06. The band gap in HSE06 is 3.33 eV, and without phonons nothing is absorbed between the two.", "The transition across r²SCAN's least direct gap, at Z, is weak: its Kane energy 2|p|²/m is 0.02 eV, as a mean over polarisations (0.02 across c and 0.00 along c). That is summed over the 2 transitions within about 0.03 eV of the lowest. The first transition at that point whose mean Kane energy is 1 eV or more lies 1.19 eV higher.", "Direct absorption that is under 1 per μm, but can still matter in a thick piece, begins at the least direct gap of 3.42 eV.", "Some polarisation reaches 1 per μm at 4.26 eV, and at 4.87 eV all of them do, a spread of 0.61 eV. By axis, it is first reached at 4.26 eV across c and 4.87 eV along c. In between, the strongest absorption falls back to 1.5 per μm, at 4.48 eV.", "Up to 10 eV, the mean ε₂, smoothed by 0.1 eV, has peaks of 6.4 at 7.9 eV and 5.3 at 9.2 eV."]}, "run_times": {"this_property": ["HSE06 single point with band energies (16 atoms, 36 k-points, bands at 4 k-points): 19 s on 16 vCPUs (AMD EPYC).", "r²SCAN single point with independent-particle optics (16 atoms, 72 k-points, 36-point k-mesh for the optics, 152 bands, k·p interpolation between the k-points): 45 s on 4 vCPUs (AMD EPYC).", "r²SCAN single point with independent-particle optics (16 atoms, 72 k-points, 1 k-point for the optics, 63 empty bands): 38 s on 4 vCPUs (Intel Xeon).", "Together these used 11 vCPU-minutes."]}}